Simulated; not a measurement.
{"formula": "RbK3In2Cl6", "space_group": "C2/m", "property": "electric field gradients and quadrupole couplings", "method": {"name": "r²SCAN+rVV10", "program": "dft", "known_error": "In our tests on 74 crystals, 83 quadrupole couplings of various elements lay typically 10% from the measured ones, and within 25% four times in five, though small ones can be far off."}, "notes": ["The gradients are for atoms at rest. Vzz is the tensor's principal value of largest size. A coupling is the size of eQVzz/h, for the isotope's tabulated quadrupole moment Q (Stone, IAEA, INDC(NDS)-0833, 2021). A site's number counts its element's sites in the structure's order.", "Spin–orbit coupling is left out, which can move the gradients at and beside In. In our tests it moved some heavy elements' by next to nothing, and Bi's in Bi₂Se₃ by over half.", "The remaining notes are on the crystal's structure and ground state.", "The gap of a halide in r²SCAN+rVV10 is typically 25 to 35% too narrow, by our tests."], "caution": "Some of these results are doubtful; see the notes after them.", "values": {"sites": {"Rb": {"Vzz_1e21_V_per_m2": -1.02, "asymmetry": 0.54, "isotope": "87Rb", "quadrupole_coupling_size_MHz": 3.3, "highest_NQR_line_MHz": 1.73}, "K1": {"Vzz_1e21_V_per_m2": 0.41, "asymmetry": 0.89, "isotope": "39K", "quadrupole_coupling_size_MHz": 0.591, "highest_NQR_line_MHz": 0.333}, "K2": {"Vzz_1e21_V_per_m2": -0.24, "asymmetry": 0.33, "isotope": "39K", "quadrupole_coupling_size_MHz": 0.357, "highest_NQR_line_MHz": 0.182}, "In": {"Vzz_1e21_V_per_m2": -0.59, "asymmetry": 0.12, "isotope": "115In", "quadrupole_coupling_size_MHz": 11.0, "highest_NQR_line_MHz": 1.83}, "Cl1": {"Vzz_1e21_V_per_m2": 0.46, "asymmetry": 0.16, "Vzz_axis": "at 60° to its shortest bond (to K)", "isotope": "35Cl", "quadrupole_coupling_size_MHz": 0.901, "highest_NQR_line_MHz": 0.452}, "Cl2": {"Vzz_1e21_V_per_m2": -1.58, "asymmetry": 0.21, "Vzz_axis": "along its bonds to K and Rb", "isotope": "35Cl", "quadrupole_coupling_size_MHz": 3.13, "highest_NQR_line_MHz": 1.58}, "Cl3": {"Vzz_1e21_V_per_m2": 1.58, "asymmetry": 0.02, "Vzz_axis": "along its bonds to In and K", "isotope": "35Cl", "quadrupole_coupling_size_MHz": 3.12, "highest_NQR_line_MHz": 1.56}}}, "structure": {"cell": {"a": 19.558, "b": 4.447, "c": 8.99, "beta": 104.33}, "sites": [["Rb", "2a", 0, 0, 0], ["K", "2c", 0, 0, 0.5], ["K", "4i", 0.333, 0, 0.1674], ["In", "4i", 0.3324, 0, 0.6652], ["Cl", "4i", 0.1654, 0, 0.5886], ["Cl", "4i", 0.1703, 0, 0.0796], ["Cl", "4i", 0.498, 0, 0.2594]], "relaxed_in": "r²SCAN+rVV10", "starting_structure": "a calculated one from the Alexandria database"}, "ground_state": {"method": "r²SCAN+rVV10", "program": "dft", "energy_above_hull_meV_per_atom": 64, "magnetic_order": "none"}, "notes_on_the_results": {"notes": ["By Löwdin's projections, Cl1's p orbital along the axis of Vzz holds 1.87 electrons, and the two across it 1.87 each on average; Cl2's p orbital along the axis of Vzz holds 1.93 electrons, and the two across it 1.87 each on average; Cl3's p orbital along the axis of Vzz holds 1.88 electrons, and the two across it 1.93 each on average. These counts move charge from anions to cations, so they compare only between sites with like neighbours, and to about 0.03 electron. In our tests an imbalance of under 0.2 electron followed the gradient poorly.", "Where the asymmetry is near 1, Vzz's sign and axis say little."]}, "run_times": {"this_property": ["r²SCAN+rVV10 single point with electric field gradients (12 atoms, 120 k-points): 16 s on 16 vCPUs (Intel Xeon).", "r²SCAN+rVV10 single point (12 atoms, 120 k-points): 13 s on 16 vCPUs (Intel Xeon).", "Together these used 7.7 vCPU-minutes."]}}